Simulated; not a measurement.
{"step": "RhCl(CO)2* + Zn* → Rh(CO)2* + ZnCl*", "face": "Rh(111)", "about": "Part of a network of reactions for the thermal atomic layer deposition of Rh on itself. The slab was cut from the crystal at rev-vdW-DF2's lattice (a = 3.811 Å), and is 6.6 Å thick, with its lowest 50% of atoms held. In rev-vdW-DF2's tests of this slab with Cl, CO and an adatom, a finer k-mesh than the energies' moved an energy of adsorption by up to 0.01 eV (0.6%), a wider cell (where the site was the same) by 0.04 eV (2.1%), and more held layers by 0.06 eV (3.0%), where the percentages are of those energies' mean size. The clean slab has no moment in rev-vdW-DF2, but r²SCAN+rVV10 has a magnetic state that is 3 meV an atom lower, which isn't used.", "method": "Plane-wave PAW DFT in our DFT code. rev-vdW-DF2 made the structures and vibrations, from starts that learned potentials proposed, and r²SCAN+rVV10, optB88-vdW and RPBE are single points on those structures. optB88-vdW is close kin to rev-vdW-DF2, so their agreement shows little, and RPBE has no dispersion, so it binds large fragments too weakly. A star marks what is adsorbed. Each fragment is alone in its cell on a clean face, where a film that grows is crowded and rough. Energies are electronic, with no zero-point energy unless they say so. The slab is Rh64, with its lowest 32 atoms held, in a cell of 1.01 nm² by 25 Å, with a dipole correction. Its k-mesh is 2×2 shifted for structures and 3×3 shifted for energies, which are extrapolated from a Gaussian smearing of 0.2 eV. Each energy had a search for lower electronic states. rev-vdW-DF2's also tested for a magnet, and the other methods have spin only where it found one. Wavenumbers are with the slab held still, so by the reduced mass the stretch of a bond to one of its atoms is too low, by up to about half where that atom is much the lighter. Reactants and products are each at their lowest found, and apart, from runs that aren't among those timed here. For a metal complex that any cycle doses, a whole silane, H2, O2, O3 and N2O, that is only among the forms in which it lands from the gas. Atoms count as bonded within 1.22 times the sum of their covalent radii plus 0.1 Å, and hollows of different stacking aren't told apart.", "search": "The learned potential PET-MAD began 18 scans and 40 guesses with the bonds half made, and refined the lowest, which it also tried at 24 other places. Another learned potential climbed from 32 copies of the lowest tops. DFT tried 3 of the lowest paths, and a lower one may exist. Moves between sites and conformers are taken to be faster than the step. One calculator jumped between all these structures, which is the likely cause of any warning on its trajectory's energy.", "known_errors": ["Against 15 barriers of small molecules on Ru, Rh, Ir and NiAl, derived from measurements (three are those of functionals that match molecular beams, one of them RPBE), the mean absolute error was 0.41 eV (46% of the mean size) in rev-vdW-DF2, 0.50 (55%) in r²SCAN+rVV10, 0.35 (39%) in optB88-vdW and 0.16 (18%) in RPBE. On average rev-vdW-DF2 put the 7 from the gas 0.56 eV (77%) too low, the 5 splittings on the surface 0.29 eV (31%) too low and the 3 recombinations 0.28 eV (22%) too high. In rev-vdW-DF2, 29 differences between them of over 0.2 eV (0.87 on average) were 58% off, and 86% had the right sign. So rev-vdW-DF2 missed our pass mark (0.2 eV and 25%, with differences under 50% off and 85% right in sign). RPBE met it. Trends between faces are barely tested. No measured case had a halogen, a precursor or a large ligand, or was on Mo or a silicide.", "In all 26 whole reactions that were checked against tabulated enthalpies (of metal halides, carbonyls and RuO₄), all four methods put the way from the gaseous precursor to the film too far uphill, by a mean 1.6 to 1.9 eV a molecule (47% to 57% of the mean size). Their spread doesn't show this error, and how it's shared among the steps is unknown.", "A random 162 steps were searched again on PET-MAD alone, about three times as hard and from another seed. In rev-vdW-DF2 its top was over 0.1 eV lower (about 14% of a typical barrier) in 24, and that much higher in 11. Only 10 of the lower ones were converged saddles that lead to the products, and those were at most 0.5 eV lower.", "As a test of the program alone, VASP made r²SCAN+rVV10 single points on the same structures for 1099 steps of smaller fragments without spin. Its barriers differed from our DFT code's by a mean 0.004 eV (0.6% of their mean size), and by at most 0.03."], "outcome": "The top is a saddle that was converged on DFT's forces, with a negative curvature along its mode. DFT relaxations from its two sides gave the structures before and after it. Those could stop at 0.05 eV/Å, so either may be a shelf and no true minimum.", "reaction_energy_eV": {"rev-vdW-DF2": 0.0, "r²SCAN+rVV10": -0.08, "optB88-vdW": 0.01, "RPBE": -0.38, "range": "0.39 eV, 332% of their mean size (0.09 eV without RPBE)", "signs": "too near zero to tell"}, "in_rev-vdW-DF2": {"apart": {"RhCl(CO)2*": "Rh to 3 Rh; C to 1 Rh (×2); Cl to 2 Rh", "Zn*": "Zn to 3 Rh", "Rh(CO)2*": "Rh to 3 Rh; C to 1 Rh; C to 3 Rh", "ZnCl*": "Zn to 3 Rh"}, "along_the_path": {"before": {"eV_against_the_top_on_the_structures_mesh": -0.24, "parting_Rh1–Cl6_Å": 2.54, "forming_Cl6–Zn7_Å": 3.6, "bonded": "Rh to 3 Rh; C to 1 Rh; Cl to 2 Rh; Zn to 3 Rh"}, "top": {"eV_against_the_top_on_the_structures_mesh": 0.0, "parting_Rh1–Cl6_Å": 3.09, "forming_Cl6–Zn7_Å": 2.47, "bonded": "Rh to 3 Rh; C to 1 Rh; Cl to 1 Rh; Zn to 3 Rh"}, "after": {"eV_against_the_top_on_the_structures_mesh": -0.01, "parting_Rh1–Cl6_Å": 3.77, "forming_Cl6–Zn7_Å": 2.34, "bonded": "Rh to 3 Rh; C to 1 Rh; Cl to 1 Rh; Zn to 3 Rh"}}, "at_the_top": {"bonds_to_the_slab_Å": {"Rh1–Rh(s)": [2.58, 2.59, 2.79], "C2–Rh(s)": [1.98], "Cl6–Rh(s)": [2.48], "Zn7–Rh(s)": [2.51, 2.52, 2.65]}, "own_bonds_Å": {"Rh1–C2": 1.99, "C2–O3": 1.18, "Rh1–C4": 1.88, "C4–O5": 1.15, "Cl6–Zn7": 2.47}, "bader_charge_e": -0.04, "bader_charges_e": {"Rh1": 0.32, "C2": 0.83, "O3": -1.1, "C4": 0.96, "O5": -1.1, "Cl6": -0.49, "Zn7": 0.54}, "work_function_eV": {"clean": 5.43, "with_it": 5.47}, "d_band_centre_of_the_bonded_atoms_when_clean_eV": -1.77, "largest_move_of_a_slab_atom_Å": 0.21, "wavenumbers_cm-1": "42i 34 38 52 54 71 80 83 92 153 171 202 229 368 379 391 422 456 479 1767 1992", "structure_Å": "Rh1 0.00 0.00 2.15; C2 -0.22 -1.98 2.18; O3 -0.39 -2.75 3.06; C4 -1.25 0.41 3.48; O5 -2.11 0.67 4.20; Cl6 2.07 2.27 2.47; Zn7 4.15 3.51 2.03; Rh(s) 1.34 0.30 -0.05; Rh(s) -0.04 -2.02 0.21; Rh(s) -1.41 0.34 0.02; Rh(s) 2.60 2.62 0.07; Rh(s) 5.39 2.63 0.03; Rh(s) 3.98 5.02 0.01"}}, "notes_on_the_results": {"doubts": ["Rh(CO)2* has a ligand that touches its Rh only by another atom than the usual C, which is 2.59 Å away."]}, "run_times": ["a search for a fragment's poses with the learned potential PET-MAD (70 atoms): 605 s on 16 vCPUs (AMD EPYC).", "a search for a step's saddles with the learned potential PET-MAD (71 atoms): 1,442 s on 16 vCPUs (AMD EPYC).", "rev-vdW-DF2 search for a saddle and its ends in our DFT code, with the learned potential PET-MAD choosing the steps, 2 runs (71 atoms): 422 to 4,543 s each on 16 vCPUs (AMD EPYC, Intel Xeon).", "rev-vdW-DF2 relaxation of a slab in our DFT code (64 atoms): 27 s on 16 vCPUs (AMD EPYC).", "rev-vdW-DF2 single point on a slab in our DFT code, with a search for lower electronic states, 3 runs (64 to 71 atoms): 18 to 577 s each on 16 vCPUs (AMD EPYC, Intel Xeon).", "r²SCAN+rVV10 single point on a slab in our DFT code, with a search for lower electronic states, 2 runs (64 to 71 atoms): 101 to 208 s each on 16 vCPUs (AMD EPYC).", "optB88-vdW single point on a slab in our DFT code, with a search for lower electronic states, 2 runs (64 to 71 atoms): 40 to 54 s each on 16 vCPUs (AMD EPYC).", "RPBE single point on a slab in our DFT code, with a search for lower electronic states, 2 runs (64 to 71 atoms): 29 to 155 s each on 16 vCPUs (AMD EPYC, Intel Xeon).", "searches for saddles and their ends with a learned potential, and not DFT (71 atoms): 10 s on one shared H100.", "rev-vdW-DF2 force constants of an adsorbate by finite differences in our DFT code, 2 runs (71 atoms): 445 to 737 s each on 16 vCPUs (AMD EPYC, Intel Xeon)."]}